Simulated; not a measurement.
{"formula": "C6H2N6O2", "space_group": "P2_1/c", "property": "refractive index and optical absorption", "method": {"name": "r²SCAN+rVV10 by independent particles, moved to HSE06's gap, without excitons, local fields, phonons or spin–orbit coupling", "program": "dft", "known_error": "In our tests on three crystals of molecules or rare-gas atoms the refractive index was 6 to 9% too high, partly because their relaxed cells are denser than the measured ones."}, "notes": ["Local fields, which are strong in a molecule or a molecular ion, would lower the index most along its bonds, and can halve the birefringence, though they hardly changed a carbonate's.", "The onsets rest on HSE06's gap, which is too narrow in such crystals, and leave out excitons, which lower a real edge and so take back much of that error, or reverse it. In our two tests, that gap lay 0.3 and 0.4 eV above the measured edge of absorption.", "Coordinates of k are in the reciprocal axes of the conventional cell.", "The remaining notes are on the crystal's structure and ground state.", "In a crystal of molecules, the gap in r²SCAN+rVV10 was typically 35 to 45% narrower than by G₀W₀ in our tests."], "values": {"refractive_index_at_long_wavelengths": 1.88, "electronic_permittivity": 3.52, "refractive_index_at_589_nm": 1.94, "refractive_index_at_589_nm_by_polarisation": {"at 32° from c": 1.74, "along b": 1.93, "at 42° from a": 2.12}, "birefringence_at_long_wavelengths": 0.344, "birefringence_at_589_nm": 0.375, "abbe_number": 19, "onset_of_direct_absorption_at_1_per_μm_eV": 4.03, "onset_above_band_gap_eV": 0.05, "onset_of_direct_absorption_at_10_per_μm_eV": 4.22, "direct_absorption_at_589_nm_per_μm": 0, "efficiency_of_an_ideal_solar_cell_0.5_μm_thick_by_direct_absorption_percent": 0.0}, "structure": {"cell": {"a": 6.461, "b": 5.569, "c": 9.142, "beta": 99.8}, "sites": [["C", "4e", 0.0697, 0.1832, 0.1259], ["C", "4e", 0.1331, 0.6908, 0.475], ["C", "4e", 0.1955, 0.5197, 0.587], ["H", "4e", 0.4275, 0.1411, 0.3825], ["O", "4e", 0.1289, 0.1788, 0.728], ["N", "4e", 0.2894, 0.6515, 0.9776], ["N", "4e", 0.3887, 0.5738, 0.6555], ["N", "4e", 0.4346, 0.7323, 0.086]], "relaxed_in": "r²SCAN+rVV10", "starting_structure": "a measured one from the Crystallography Open Database"}, "ground_state": {"method": "r²SCAN+rVV10", "program": "dft", "energy_above_hull_meV_per_atom": 353, "magnetic_order": "none"}, "notes_on_the_results": {"notes": ["Every transition is moved up by 1.18 eV, which makes the least direct gap 4.02 eV, as in HSE06. The band gap in HSE06 is 3.98 eV, and without phonons nothing is absorbed between the two.", "The transition across r²SCAN+rVV10's least direct gap, at a point near k = (0.35, 0.35, 0.26), is forbidden or nearly so: its Kane energy 2|p|²/m is under 0.01 eV. The first transition at that point whose mean Kane energy is 1 eV or more lies 0.86 eV higher.", "Some polarisation reaches 1 per μm at 4.02 eV, and at 4.21 eV all of them do, a spread of 0.19 eV. The first polarisation lies at 9° from c and the last at 24° from a, 85° apart.", "Up to 11 eV, the mean ε₂, smoothed by 0.1 eV, has 6 peaks, of which the lowest in energy and the most prominent are 0.77 at 4.2 eV, 7.3 at 5.7 eV, 1.9 at 7.9 eV and 3.5 at 9.2 eV."]}, "run_times": {"this_property": ["HSE06 single point with band energies (32 atoms, 36 k-points, bands at 9 k-points): 28 s on 16 vCPUs (AMD EPYC).", "r²SCAN+rVV10 single point with independent-particle optics (32 atoms, 60 k-points, 147 bands, k·p interpolation between the k-points): 20 s on 16 vCPUs (AMD EPYC).", "r²SCAN+rVV10 single point with independent-particle optics (32 atoms, 60 k-points, 1 k-point for the optics, 46 empty bands): 17 s on 16 vCPUs (AMD EPYC).", "Together these used 17 vCPU-minutes."]}}